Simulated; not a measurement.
{"formula": "CH3CsN2O", "space_group": "P2_12_12_1", "property": "pair of antisites", "of": {"defect": "N and O on each other's sites", "ends_as": "another defect, in which an exchanged atom lies far from the site that it was given", "charge": 0}, "method": {"name": "r²SCAN+rVV10 supercell, relaxed in a fixed cell", "program": "dft", "known_error": "It wasn't checked against measurement; in our tests larger cells changed it by up to 0.52 eV, and may change it by more where the two atoms aren't neighbours or leave their sites."}, "notes": ["Two nearby atoms of unlike elements, from among N and O, were exchanged in a supercell of 128 atoms that repeats every 12.7 Å, and all atoms were relaxed in the fixed cell.", "Only the neutral defect was calculated, though in a crystal with a gap a charged one may cost less.", "An element's sites are numbered in the order in which the structure lists them.", "The remaining notes are on the crystal's structure and ground state.", "The gap in r²SCAN+rVV10 is typically 20 to 30% too narrow, by our tests."], "values": {"energy_to_exchange_two_nearby_atoms_eV": 0.86}, "structure": {"cell": {"a": 6.37, "b": 7.179, "c": 8.81}, "sites": [["Cs", "4a", 0.1526, 0.0761, 0.1279], ["C", "4a", 0.1911, 0.5842, 0.0489], ["O", "4a", 0.0406, 0.4682, 0.0627], ["N", "4a", 0.1762, 0.393, 0.6719], ["N", "4a", 0.2179, 0.6859, 0.9238], ["H", "4a", 0.0402, 0.3198, 0.6544], ["H", "4a", 0.1555, 0.229, 0.439], ["H", "4a", 0.181, 0.4929, 0.7549]], "relaxed_in": "r²SCAN+rVV10", "starting_structure": "a calculated one from the Materials Project"}, "ground_state": {"method": "r²SCAN+rVV10", "program": "dft", "energy_above_hull_meV_per_atom": 4, "magnetic_order": "none"}, "notes_on_the_results": {"notes": ["The cheapest pair is N1–O (2.27 Å), whose exchange takes 0.86 eV.", "The exchanged O ends 1.3 Å from the site that it was given, so the energy is that of what the swap turns into, and not of a plain pair of antisites. The distances that shorten by 0.4 Å or more, to under 3.6 Å, are 1 Cs–O from 4.62 to 3.23 Å, 1 Cs–O from 3.78 to 3.35 Å, 1 O–O from 3.59 to 3.14 Å, 1 N–O from 4.45 to 3.52 Å, 1 O–O from 4.19 to 3.51 Å, 1 H–O from 3.72 to 2.92 Å and 4 more, which may include new bonds. In all, 1 O and 2 H move by 0.6 to 1.3 Å.", "The crystal's gap in r²SCAN+rVV10 is 4.85 eV, and the swap leaves no level deep in it, and no free electrons or holes.", "A learned potential (PET-OMat) gave DFT its first guesses, and found no other low minimum by pushing the atoms around this pair, leaving aside any in which it goes back. Also relaxed: N2–O (2.28 Å), 0.76 eV higher. The relaxation kept any symmetry that the pair has, which may be all that stops its atoms from going back."]}, "run_times": {"this_property": ["The learned potential PET-OMat, relaxations of a supercell with an antisite pair (128 atoms, 2 defect positions): 4.4 min on 16 vCPUs (Intel Xeon).", "r²SCAN+rVV10 relaxation in a fixed cell, 3 runs (128 atoms, 4 k-points): from 48 s (6 steps) to 74 s (9 steps) on 16 vCPUs (Intel Xeon), summing to 2.9 min.", "r²SCAN+rVV10 single point, 6 runs: from 9 s (32 atoms, 64 k-points) to 71 s (128 atoms, 16 k-points) on 16 vCPUs (Intel Xeon), summing to 4.4 min.", "r²SCAN+rVV10 single point (32 atoms, 16 k-points): 17 s on 4 vCPUs (Intel Xeon).", "Together these used 3.1 vCPU-hours.", "Its runs, timed or not, include those on the perfect crystal."]}}